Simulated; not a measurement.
{"formula": "La3Nb2N6", "space_group": "I4/mmm", "property": "surface energy and work function", "of": {"face": "(1 0 1)", "termination": "NbN, with N at 0.42 Å beneath it as cut"}, "method": {"name": "r²SCAN on a slab", "program": "dft", "known_error": "In our r²SCAN tests, work functions were 0.2 eV too low on average and up to 0.7 (37 faces of 16 crystals), and five elements' mean surface energies within 21% of measurement; compounds' are untested."}, "notes": ["The surface stress is rough: in our test on one face of a metal, it went from 0.8 to 1.9 N/m with the mesh and the thickness.", "The cut breaks 19.1 La–N (2.67 to 2.91 Å), 19.1 La–Nb (3.28 to 3.54 Å), 4.8 La–La (4.04 Å) and 4.8 Nb–N (2.07 Å) bonds per nm², for the two new faces together.", "The slab is bare and stoichiometric. A learned potential (PET-OMat) chose its cut and starting positions, from which r²SCAN relaxed it. A reconstruction may have been missed, and no other thickness was tried."], "structure": {"cell": {"a": 4.077, "c": 20.146}, "sites": [["La", "2a", 0, 0, 0], ["La", "4e", 0, 0, 0.1798], ["Nb", "4e", 0, 0, 0.3982], ["N", "4e", 0, 0, 0.3019], ["N", "8g", 0, 0.5, 0.0853]], "relaxed_in": "r²SCAN", "starting_structure": "a measured one from the Crystallography Open Database", "slab": {"atoms": 33, "thickness_A": 12.0, "surface_cell": {"a": 4.08, "b": 10.48, "gamma": 101.2}}}, "values": {"surface_energy_J_per_m2": 1.25, "work_function_eV": 2.51, "tensile_surface_stress_averaged_over_directions_N_per_m": 2.3, "outer_atoms_move_out_from_slab_middle_A": {"Nb": -0.14, "N": 0.09}}, "ground_state": {"method": "r²SCAN", "program": "dft", "energy_above_hull_meV_per_atom": 0, "magnetic_order": "none"}, "run_times": {"this_property": ["The learned potential PET-OMat, first guess at the structure, which DFT may not use (11 atoms): 8 s on 4 vCPUs (Intel Xeon).", "The learned potential PET-OMat, screening and relaxations of candidate slabs, 3 runs (at most 112 atoms): from 44 s (1 face) to 4.2 min (13 faces) on 16 vCPUs (AMD EPYC), summing to 6.0 min.", "r²SCAN relaxation in a fixed cell, 3 runs (cell with vacuum): from 60 s (33 atoms, 36 k-points, 7 steps) to 1.7 min (33 atoms, 36 k-points, 10 steps) on 16 vCPUs (AMD EPYC), summing to 3.7 min.", "r²SCAN single point, 6 runs: from 48 s (11 atoms, 1,428 k-points) to 78 s (33 atoms, 84 k-points, cell with vacuum) on 16 vCPUs (AMD EPYC), summing to 6.2 min.", "Together these used 4.3 vCPU-hours.", "These runs were for 3 cuts of its faces together."]}}